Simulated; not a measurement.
{"formula": "Ba2B10O17", "space_group": "P-1", "property": "electronic permittivity and Born charges", "method": {"name": "HSE06 perturbation theory, with the ions held, on the structure from r²SCAN", "program": "dft", "known_error": "In our tests of HSE06 on 19 crystals without moments, the electronic permittivity was typically 2% from the measured one, and at worst 35% too low."}, "notes": ["The indices and the reflectance, at normal incidence, hold well below the gap and above the vibrations, and the polarisability is by Clausius and Mossotti's relation. A single permittivity is a mean over directions, and the single index and the reflectance follow from the mean electronic permittivity. The principal indices are listed lowest first, and the birefringence is their spread.", "Tensors have x along a and y in the plane of a and b, and a Born tensor is that of the atom at its site's listed position, with a row for each direction of the field. An element's sites are numbered in the structure's order.", "The structure's stability wasn't tested in HSE06.", "The remaining notes are on the crystal's structure and ground state.", "The gap in r²SCAN is typically 20 to 30% too narrow, by our tests."], "values": {"electronic_permittivity": 2.64, "refractive_index": 1.63, "principal_refractive_indices": [1.586, 1.626, 1.664], "birefringence": 0.079, "reflectance_below_the_gap": 0.057, "electronic_polarisability_Å3_per_formula_unit": 26.4, "electronic_permittivity_tensor": [[2.64, -0.05, 0.03], [-0.05, 2.55, -0.06], [0.03, -0.06, 2.74]], "born_charges_e": [{"site": "Ba1", "mean": 2.7, "tensor": [[2.56, -0.2, -0.04], [-0.2, 2.62, -0.04], [0.02, -0.08, 2.92]]}, {"site": "Ba2", "mean": 2.7, "tensor": [[2.75, -0.06, -0.03], [-0.1, 2.55, -0.08], [-0.03, -0.09, 2.79]]}, {"site": "B1", "mean": 2.55, "tensor": [[2.79, -0.13, 0.15], [-0.08, 2.63, -0.08], [0.21, -0.15, 2.24]]}, {"site": "B2", "mean": 2.47, "tensor": [[2.65, -0.2, -0.13], [0.02, 2.45, -0.28], [-0.14, 0, 2.32]]}, {"site": "B3", "mean": 2.33, "tensor": [[2.96, -0.12, -0.19], [-0.08, 1.12, -0.34], [0.03, -0.57, 2.9]]}, {"site": "B4", "mean": 2.28, "tensor": [[1.29, -0.45, 0.42], [-0.69, 2.66, -0.03], [0.38, 0.32, 2.88]]}, {"site": "B5", "mean": 2.25, "tensor": [[2.6, -0.06, 0.18], [-0.04, 1.47, -0.48], [0.26, -0.7, 2.69]]}, {"site": "B6", "mean": 2.24, "tensor": [[1.21, -0.55, 0.01], [-0.69, 2.65, -0.24], [-0.24, 0.09, 2.87]]}, {"site": "B7", "mean": 2.3, "tensor": [[3.0, -0.01, 0.25], [-0.1, 1.01, 0.15], [-0.24, 0.01, 2.9]]}, {"site": "B8", "mean": 2.16, "tensor": [[2.5, 0.31, 0.47], [0.32, 1.42, -0.69], [0.41, -0.97, 2.56]]}, {"site": "B9", "mean": 2.5, "tensor": [[2.49, -0.1, -0.41], [0.08, 2.51, -0.18], [-0.08, -0.07, 2.49]]}, {"site": "B10", "mean": 2.52, "tensor": [[2.61, -0.12, 0.4], [-0.17, 2.53, 0], [0.22, -0.17, 2.42]]}, {"site": "O1", "mean": -1.67, "tensor": [[-2.14, 0.05, -0.45], [0.05, -1.13, 0.44], [-0.5, 0.46, -1.73]]}, {"site": "O2", "mean": -1.76, "tensor": [[-2.28, 0.36, 0.69], [0.32, -1.2, 0.12], [0.69, 0.13, -1.81]]}, {"site": "O3", "mean": -1.7, "tensor": [[-1.14, 0.19, 0.09], [0.22, -2.47, -0.13], [0.19, -0.3, -1.48]]}, {"site": "O4", "mean": -1.69, "tensor": [[-1.17, 0.45, -0.23], [0.55, -2.52, 0.25], [-0.24, 0.13, -1.39]]}, {"site": "O5", "mean": -1.66, "tensor": [[-1.68, -0.21, 0.27], [-0.23, -1.33, 0.4], [0.31, 0.43, -1.96]]}, {"site": "O6", "mean": -1.7, "tensor": [[-1.39, 0.18, 0.15], [0.2, -0.87, 0.14], [0.19, 0.3, -2.84]]}, {"site": "O7", "mean": -1.76, "tensor": [[-2.25, -0.06, 0.23], [-0.11, -1.44, -0.13], [0.1, -0.14, -1.6]]}, {"site": "O8", "mean": -1.76, "tensor": [[-2.18, -0.26, -0.73], [-0.34, -1.16, 0], [-0.62, 0.12, -1.95]]}, {"site": "O9", "mean": -1.67, "tensor": [[-1.0, 0.08, -0.36], [0.1, -1.22, 0.39], [-0.43, 0.46, -2.79]]}, {"site": "O10", "mean": -1.75, "tensor": [[-2.28, -0.14, -0.03], [-0.15, -1.38, -0.08], [-0.04, -0.09, -1.58]]}, {"site": "O11", "mean": -1.68, "tensor": [[-1.06, 0.18, -0.1], [0.21, -1.16, 0.4], [0.03, 0.45, -2.81]]}, {"site": "O12", "mean": -1.68, "tensor": [[-1.14, 0.53, -0.2], [0.56, -2.47, 0.29], [-0.18, 0.23, -1.42]]}, {"site": "O13", "mean": -1.76, "tensor": [[-1.04, 0.12, 0.04], [0.15, -2.62, -0.35], [0.03, -0.43, -1.61]]}, {"site": "O14", "mean": -1.68, "tensor": [[-1.68, 0.08, 0.26], [0.04, -1.18, 0.56], [0.21, 0.51, -2.17]]}, {"site": "O15", "mean": -1.76, "tensor": [[-2.49, 0.06, -0.57], [-0.01, -1.29, -0.28], [-0.52, -0.16, -1.49]]}, {"site": "O16", "mean": -1.69, "tensor": [[-2.55, 0.21, 0.44], [0.28, -1.1, -0.2], [0.47, -0.18, -1.42]]}, {"site": "O17", "mean": -1.65, "tensor": [[-1.93, -0.13, -0.56], [-0.12, -1.09, 0.47], [-0.47, 0.46, -1.93]]}]}, "structure": {"cell": {"a": 6.732, "b": 9.926, "c": 10.116, "alpha": 76.09, "beta": 82.74, "gamma": 72.88}, "sites": [["Ba", "2i", 0.2279, 0.4775, 0.2097], ["Ba", "2i", 0.2477, 0.0219, 0.278], ["B", "2i", 0.0142, 0.7686, 0.4742], ["B", "2i", 0.1356, 0.2497, 0.9798], ["B", "2i", 0.2164, 0.7069, 0.8839], ["B", "2i", 0.2365, 0.5045, 0.5308], ["B", "2i", 0.247, 0.1071, 0.6979], ["B", "2i", 0.2698, 0.9905, 0.9532], ["B", "2i", 0.2727, 0.7991, 0.6299], ["B", "2i", 0.3008, 0.3894, 0.7828], ["B", "2i", 0.3577, 0.2436, 0.4765], ["B", "2i", 0.5038, 0.729, 0.0108], ["O", "2i", 0.0509, 0.1337, 0.6602], ["O", "2i", 0.0706, 0.6654, 0.9774], ["O", "2i", 0.1343, 0.0976, 0.0087], ["O", "2i", 0.121, 0.6242, 0.4482], ["O", "2i", 0.1603, 0.3117, 0.8327], ["O", "2i", 0.1564, 0.7767, 0.7538], ["O", "2i", 0.1668, 0.2311, 0.4301], ["O", "2i", 0.1674, 0.8293, 0.5153], ["O", "2i", 0.2491, 0.498, 0.6675], ["O", "2i", 0.2949, 0.2629, 0.0552], ["O", "2i", 0.3216, 0.0087, 0.8155], ["O", "2i", 0.3642, 0.8659, 0.0396], ["O", "2i", 0.3462, 0.3953, 0.4693], ["O", "2i", 0.3976, 0.1577, 0.6145], ["O", "2i", 0.4157, 0.6702, 0.9194], ["O", "2i", 0.4742, 0.8022, 0.6258], ["O", "2i", 0.469, 0.374, 0.8519]], "relaxed_in": "r²SCAN", "starting_structure": "a measured one from the Crystallography Open Database"}, "ground_state": {"method": "r²SCAN", "program": "dft", "energy_above_hull_meV_per_atom": 0, "magnetic_order": "none"}, "run_times": {"this_property": ["HSE06 single point (58 atoms, 6 k-points): 33 s on 16 vCPUs (AMD EPYC).", "HSE06 DFPT permittivity and Born charges with their ground state (58 atoms, 6 k-points, further k-points of its own for the field's response): 1.8 min on 32 vCPUs (AMD EPYC).", "Together these used 67 vCPU-minutes."]}}